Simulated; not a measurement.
{"material": "amorphous SiO₂/largely crystalline HfO₂ with an oxide layer of 75% P and 25% Zr", "family": "dipole layers between amorphous silica and largely crystalline hafnia", "design": {"dopant": "Zr", "codopant": "P", "share": 75}, "added_cations_1e14_per_cm2": {"P": 5.44, "Zr": 1.81}, "method": "Learned potentials made this structure. NEP89 quenched the two films, and PET-MAD relaxed them, and then, with every mass set to 25 u, melted the middle of the stack at 5000 K, held it at 3200 K for 4.5 ps, cooled it to 1400 K in 9 ps and then to 100 K, and relaxed it. r²SCAN at 500 eV (PAW, Γ point, dipole correction) then relaxed it for up to 12 steps, towards 0.12 eV/Å. Atoms tagged 0 stayed where the potentials put them, and those tagged 2 moved as one body. The undoped stacks' and crystalline oxides' values were calculated beforehand in the DFT code, with the same PAW files. A threshold shift is the vacuum step of a blank, which is the same stack with a layer of HfO₂, less this stack's. In trials with P alone, no chain of bonds joined the silica to the hafnia in 3 of 16 cells. The shift of such a cell is that of two separate faces with the oxide between them, and not of a bonded gate stack.", "check_against_measurements": "This method missed its check: for six elements, differences between mean shifts were 0.32 V off, where 0.25 was allowed and predicting no change gives 0.44. That supports a large change's direction, and not its size. The other quantities are unchecked. No measured shift was compared for P. No measured shift was compared for Zr.", "limits": "There is no silicon channel, gate metal or fixed charge, and the layer was put at the interface by hand. The potentials have no explicit long-range electrostatics. PET-MAD's energies favour large dipoles more than r²SCAN's do, so it probably exaggerates differences between layers. The slab's free faces can set its gap. The melt's height is fixed by an assumed volume for each oxide, which the added thickness mostly repeats.", "note": "This is one small glass. Its step scatters from glass to glass by 0.6 to 1.2 V, depending on the layer, so only the mean of many is a prediction. A state's shares are as the DFT code divides it among the atoms, and another division would give other shares.", "zero_of_the_shifts": "The blank only adds HfO₂ to HfO₂, which should shift nothing, yet its vacuum step lies 0.26 ± 0.05 V from that of the stack with no layer, for an unknown cause. So the zero of these shifts is unsure by about that much, and those from the blank were mostly more negative than the measured ones.", "threshold_shift_of_all_cells_V": {"mean": -0.471, "standard_error": 0.108, "cells": 128, "mean_from_the_stack_with_no_layer": -0.206}, "r2SCAN": {"vacuum_step_hafnia_less_silica_eV": -2.64, "slab_gap_eV": 3.654, "highest_filled_state_shares": {"O": 0.96, "Si": 0.01, "Hf": 0.0, "P": 0.01, "Zr": 0.02}, "lowest_empty_state_shares": {"O": 0.4, "Si": 0.0, "Hf": 0.6, "P": 0.0, "Zr": 0.0}, "threshold_shift_V": 1.665, "largest_force_left_eV_per_angstrom": 0.09, "dopants": {"P": {"effective_coordination_number": 3.98, "oxygen_bond_angstrom": 1.54, "share_of_its_oxygens_on_Si": 0.04, "share_of_its_oxygens_on_Hf": 0.67}, "Zr": {"effective_coordination_number": 4.79, "oxygen_bond_angstrom": 2.055, "share_of_its_oxygens_on_Si": 0.3, "share_of_its_oxygens_on_Hf": 0.0}}, "Si_O_Si_bridges": 46, "oxygens_on_one_Si": 4, "O_O_bonds": 0}, "structure_from_the_learned_potentials": {"cell_angstrom": [10.5, 10.5, 30.0], "elements": "O O O O O O Si O Si Si Si O O O O O Si Si Si O O O O O O Si Si Si O O O Si O O O O Si O O O O Si O O O O Si Si O O Si Si O O Si O O O O O Si Si Si Si O O O Si O O O Si O O Hf O O Hf O Hf O O O Hf O Hf O O O O Hf O Hf Hf Hf Hf O O O O O O Hf O O O Hf O Hf O O O O Hf O O Hf Hf O O O Hf O O Hf O Hf O O O Hf Hf O O O Hf Hf O O O O Hf O O O P O P O O O P O O P Zr O O O O O O P O P O O O O O Zr", "tags": "101110011011010001010010011000100001011110010000100011110011111001010101211122122221221112212111211211222111121122221212211221122111221221112221111111111111111111111111111", "positions_angstrom": [[7.691, 2.613, 9.621], [5.072, 6.774, 6.362], [3.86, 5.73, 10.94], [7.741, 4.363, 11.466], [0.86, 8.034, 11.841], [7.881, 7.636, 6.025], [1.552, 8.604, 6.368], [6.035, 8.098, 10.694], [4.464, 5.159, 9.547], [4.148, 9.952, 6.2], [8.399, 0.217, 11.554], [5.953, 5.724, 9.417], [2.979, 3.093, 6.27], [5.687, 10.443, 19.68], [3.766, 5.393, 8.092], [9.77, 1.144, 8.457], [4.413, 2.364, 6.501], [6.134, 8.724, 12.167], [8.202, 1.289, 8.861], [4.569, 3.596, 9.76], [1.189, 4.68, 7.851], [5.832, 3.13, 6.193], [2.09, 10.195, 12.25], [2.469, 7.542, 7.232], [9.342, 5.638, 5.304], [0.743, 6.486, 11.444], [3.286, 9.498, 13.105], [9.357, 4.074, 5.751], [6.7, 7.83, 8.217], [0.802, 9.751, 7.231], [1.033, 6.544, 9.825], [0.252, 5.694, 8.712], [4.373, 0.968, 5.653], [9.897, 6.681, 7.712], [2.63, 5.498, 5.769], [8.158, 6.738, 10.164], [3.447, 0.871, 8.654], [8.331, 1.781, 11.985], [0.811, 9.889, 9.85], [5.849, 2.362, 11.58], [9.776, 5.978, 11.906], [7.42, 2.819, 6.473], [1.883, 1.278, 8.471], [3.39, 3.283, 11.991], [0.444, 3.66, 5.663], [4.423, 2.023, 8.089], [1.805, 4.212, 6.395], [0.62, 0.262, 8.471], [7.264, 9.89, 12.324], [3.784, 10.035, 7.793], [9.432, 7.019, 6.172], [6.34, 7.835, 6.639], [4.668, 9.361, 12.302], [9.71, 4.764, 9.582], [6.705, 7.116, 9.636], [2.913, 3.205, 19.386], [8.34, 2.939, 5.065], [7.462, 1.465, 7.406], [4.062, 3.746, 17.448], [3.809, 1.106, 10.267], [4.361, 2.518, 10.926], [8.797, 5.387, 10.781], [3.205, 4.912, 12.229], [3.541, 6.37, 6.817], [8.438, 3.956, 7.149], [8.011, 0.08, 9.943], [2.795, 9.296, 5.495], [7.359, 2.815, 11.197], [5.598, 9.187, 6.075], [9.872, 10.192, 11.95], [0.24, 7.899, 5.628], [0.794, 9.592, 11.45], [7.761, 3.051, 22.917], [8.772, 10.012, 19.475], [2.28, 6.666, 20.764], [4.298, 0.477, 16.727], [7.76, 10.052, 22.918], [3.922, 1.297, 23.414], [9.953, 5.621, 16.835], [1.257, 6.546, 24.509], [7.804, 1.299, 24.874], [10.289, 6.548, 23.115], [10.288, 3.048, 23.117], [7.512, 3.113, 20.804], [2.551, 4.797, 24.885], [1.257, 3.046, 24.51], [3.26, 9.692, 19.055], [3.744, 10.457, 14.381], [0.864, 10.172, 18.974], [7.804, 4.798, 24.872], [6.511, 3.046, 24.504], [1.046, 8.42, 20.972], [9.174, 4.797, 23.402], [1.692, 3.312, 20.967], [4.666, 4.594, 19.387], [7.506, 9.914, 20.898], [0.111, 1.296, 24.93], [6.328, 4.883, 20.572], [6.428, 8.115, 20.612], [5.364, 1.296, 24.935], [0.242, 3.228, 19.436], [5.453, 2.556, 19.698], [1.257, 10.046, 24.51], [0.11, 4.798, 24.931], [2.51, 6.55, 22.928], [8.767, 4.708, 21.299], [0.055, 5.175, 18.715], [9.006, 6.547, 19.288], [2.32, 10.359, 17.335], [10.287, 10.046, 23.119], [1.123, 1.334, 20.931], [3.875, 1.092, 21.109], [5.035, 10.046, 23.122], [6.511, 6.545, 24.503], [2.552, 1.3, 24.886], [5.364, 8.295, 24.935], [4.75, 8.388, 19.494], [9.174, 1.297, 23.402], [8.878, 1.336, 21.277], [2.509, 3.051, 22.927], [7.762, 6.55, 22.917], [7.721, 6.421, 20.813], [1.655, 4.398, 17.564], [2.552, 8.299, 24.884], [3.923, 8.296, 23.412], [8.871, 8.254, 21.274], [10.106, 8.366, 19.4], [5.364, 4.796, 24.935], [7.803, 8.298, 24.872], [8.253, 2.608, 19.127], [2.12, 10.085, 20.744], [9.84, 1.376, 19.362], [0.11, 8.295, 24.932], [5.035, 3.046, 23.122], [3.856, 6.527, 19.4], [6.511, 10.045, 24.504], [9.175, 8.296, 23.402], [0.935, 5.152, 20.827], [6.371, 1.291, 21.488], [3.632, 8.37, 21.272], [5.036, 6.546, 23.12], [3.922, 4.796, 23.414], [2.509, 10.052, 22.928], [1.089, 6.884, 19.01], [3.403, 8.846, 16.236], [0.112, 6.404, 15.67], [8.792, 9.847, 15.391], [5.25, 1.231, 20.428], [2.156, 1.909, 17.387], [1.188, 7.383, 16.189], [5.693, 7.895, 17.817], [2.662, 3.286, 17.805], [5.828, 9.331, 15.375], [6.976, 6.7, 16.104], [9.762, 10.044, 16.573], [2.843, 6.655, 15.026], [9.484, 0.838, 17.35], [6.01, 5.449, 18.05], [4.48, 6.335, 16.251], [9.459, 7.1, 14.898], [1.666, 5.366, 12.096], [1.007, 5.538, 14.765], [5.765, 6.559, 17.026], [3.508, 4.761, 21.243], [4.456, 9.879, 15.677], [2.867, 8.069, 13.686], [0.741, 10.147, 16.102], [3.677, 5.375, 13.681], [6.679, 7.69, 13.29], [9.62, 8.753, 17.426], [7.691, 8.145, 14.917]]}, "structure_after_r2SCAN": {"cell_angstrom": [10.5, 10.5, 30.0], "elements": "O O O O O O Si O Si Si Si O O O O O Si Si Si O O O O O O Si Si Si O O O Si O O O O Si O O O O Si O O O O Si Si O O Si Si O O Si O O O O O Si Si Si Si O O O Si O O O Si O O Hf O O Hf O Hf O O O Hf O Hf O O O O Hf O Hf Hf Hf Hf O O O O O O Hf O O O Hf O Hf O O O O Hf O O Hf Hf O O O Hf O O Hf O Hf O O O Hf Hf O O O Hf Hf O O O O Hf O O O P O P O O O P O O P Zr O O O O O O P O P O O O O O Zr", "tags": "101110011011010001010010011000100001011110010000100011110011111001010101211122122221221112212111211211222111121122221212211221122111221221112221111111111111111111111111111", "positions_angstrom": [[7.677, 2.607, 9.623], [5.072, 6.774, 6.362], [3.79, 5.717, 10.966], [7.726, 4.362, 11.46], [0.834, 8.03, 11.834], [7.881, 7.636, 6.025], [1.552, 8.604, 6.368], [5.996, 8.123, 10.725], [4.422, 5.169, 9.568], [4.148, 9.952, 6.2], [8.343, 0.205, 11.548], [5.9, 5.759, 9.473], [2.979, 3.093, 6.27], [5.282, 10.329, 19.908], [3.766, 5.393, 8.092], [9.77, 1.144, 8.457], [4.413, 2.364, 6.501], [6.041, 8.77, 12.191], [8.202, 1.289, 8.861], [4.534, 3.605, 9.772], [1.189, 4.68, 7.851], [5.832, 3.13, 6.193], [2.003, 10.213, 12.27], [2.469, 7.542, 7.232], [9.342, 5.638, 5.304], [0.701, 6.484, 11.432], [3.18, 9.507, 13.135], [9.357, 4.074, 5.751], [6.7, 7.83, 8.217], [0.802, 9.751, 7.231], [1.033, 6.541, 9.824], [0.252, 5.694, 8.712], [4.373, 0.968, 5.653], [9.897, 6.681, 7.712], [2.63, 5.498, 5.769], [8.121, 6.749, 10.159], [3.447, 0.871, 8.654], [8.305, 1.769, 11.981], [0.79, 9.889, 9.851], [5.828, 2.372, 11.584], [9.726, 6.011, 11.895], [7.42, 2.819, 6.473], [1.883, 1.278, 8.471], [3.362, 3.279, 12.01], [0.444, 3.66, 5.663], [4.423, 2.023, 8.089], [1.805, 4.212, 6.395], [0.62, 0.262, 8.471], [7.188, 9.91, 12.326], [3.784, 10.035, 7.793], [9.432, 7.019, 6.172], [6.34, 7.835, 6.639], [4.572, 9.407, 12.346], [9.701, 4.775, 9.586], [6.667, 7.144, 9.652], [2.519, 3.135, 19.581], [8.34, 2.939, 5.065], [7.462, 1.465, 7.406], [3.718, 3.614, 17.652], [3.802, 1.108, 10.271], [4.337, 2.522, 10.935], [8.766, 5.397, 10.768], [3.123, 4.897, 12.243], [3.541, 6.37, 6.817], [8.438, 3.956, 7.149], [7.982, 0.075, 9.935], [2.795, 9.296, 5.495], [7.34, 2.816, 11.195], [5.598, 9.187, 6.075], [9.8, 10.146, 11.943], [0.24, 7.899, 5.628], [0.735, 9.586, 11.443], [7.294, 2.917, 23.139], [8.391, 9.886, 19.701], [1.858, 6.538, 20.971], [3.942, 0.433, 16.854], [7.294, 9.918, 23.14], [3.456, 1.163, 23.636], [9.703, 5.582, 16.935], [0.79, 6.412, 24.731], [7.338, 1.165, 25.096], [9.822, 6.414, 23.337], [9.821, 2.914, 23.339], [7.079, 2.986, 21.026], [2.085, 4.663, 25.107], [0.79, 2.912, 24.732], [2.881, 9.575, 19.235], [3.559, 10.448, 14.452], [0.487, 10.035, 19.184], [7.337, 4.665, 25.094], [6.045, 2.912, 24.726], [0.627, 8.292, 21.173], [8.708, 4.663, 23.624], [1.276, 3.203, 21.149], [4.279, 4.509, 19.562], [7.105, 9.796, 21.106], [-0.356, 1.163, 25.152], [5.936, 4.777, 20.733], [6.036, 7.98, 20.782], [4.898, 1.162, 25.157], [-0.152, 3.123, 19.598], [5.036, 2.44, 19.957], [0.791, 9.912, 24.732], [-0.356, 4.664, 25.153], [2.044, 6.416, 23.15], [8.335, 4.574, 21.534], [-0.3, 5.08, 18.819], [8.634, 6.408, 19.478], [2.001, 10.237, 17.486], [9.82, 9.912, 23.34], [0.706, 1.219, 21.122], [3.449, 0.956, 21.318], [4.568, 9.913, 23.344], [6.044, 6.412, 24.725], [2.085, 1.166, 25.108], [4.897, 8.162, 25.157], [4.347, 8.26, 19.706], [8.708, 1.163, 23.624], [8.444, 1.194, 21.502], [2.043, 2.917, 23.149], [7.295, 6.416, 23.139], [7.343, 6.295, 21.007], [1.302, 4.26, 17.711], [2.085, 8.165, 25.106], [3.457, 8.162, 23.634], [8.449, 8.122, 21.49], [9.716, 8.247, 19.586], [4.898, 4.662, 25.157], [7.337, 8.164, 25.094], [7.846, 2.479, 19.37], [1.708, 9.956, 20.923], [9.45, 1.263, 19.582], [-0.357, 8.161, 25.154], [4.569, 2.912, 23.344], [3.442, 6.405, 19.625], [6.045, 9.911, 24.726], [8.708, 8.162, 23.624], [0.51, 5.038, 21.009], [5.935, 1.154, 21.743], [3.204, 8.256, 21.482], [4.569, 6.412, 23.342], [3.456, 4.662, 23.636], [2.043, 9.919, 23.15], [0.72, 6.77, 19.183], [3.063, 8.825, 16.289], [-0.168, 6.39, 15.761], [8.434, 9.815, 15.6], [4.836, 1.106, 20.665], [1.816, 1.776, 17.615], [0.915, 7.356, 16.282], [5.191, 7.835, 17.972], [2.31, 3.164, 17.992], [5.526, 9.289, 15.569], [6.583, 6.678, 16.294], [9.402, 9.978, 16.784], [2.564, 6.641, 15.026], [9.112, 0.748, 17.59], [5.58, 5.413, 18.22], [4.087, 6.249, 16.368], [9.138, 7.087, 15.06], [1.578, 5.329, 12.092], [0.698, 5.554, 14.797], [5.345, 6.509, 17.174], [3.081, 4.64, 21.468], [4.146, 9.859, 15.787], [2.75, 8.076, 13.719], [0.375, 10.097, 16.318], [3.498, 5.382, 13.727], [6.481, 7.758, 13.387], [9.252, 8.672, 17.618], [7.358, 8.115, 15.101]]}, "run_times": ["melt and quench of 2 cells with the learned potential PET-MAD, 64 runs (171 atoms): 2,041 to 5,690 s each on 4 vCPUs (AMD EPYC, Intel Xeon).", "r²SCAN relaxation, 128 runs (171 atoms): 149 to 889 s each on 16 vCPUs (AMD EPYC, Intel Xeon).", "HSE06 single point, 4 runs (171 atoms): 454 to 640 s each on 16 vCPUs (AMD EPYC, Intel Xeon)."]}